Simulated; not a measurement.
{"formula": "Ca2NiPd3Ge4", "space_group": "P-4m2", "property": "orbital make-up of the electronic states", "method": {"name": "r²SCAN, with Löwdin's projections of the states", "program": "our DFT code", "known_error": "In our tests on 61 crystals, our DFT code and VASP agreed within 0.05 eV on a centre and 1 point on a share nine times in ten, but another choice of orbitals often changes a share by 10 to 60% of itself, and typically moves a centre by 0.1 eV, or by 0.3 for an early metal's d and 0.7 for a metal's p."}, "notes": ["Our DFT code projects the states on free atoms' orbitals, made orthogonal by Löwdin's method, and our own script averages over energy, so counts and shares are approximate.", "A shell's centre is the mean energy of the middle 80% of its filled states, over all its element's atoms, and its marks are the means around their 10% and 90% points. Its count includes its share of the bonds, so a formally empty shell has one too.", "Energies are from the Fermi level, and states are counted down to −12 eV, or −17 for Ge 4s and Ge 4p. A shell may have gaps between its marks, so its centre is a mean and needn't be a level. Weight in a distant band can pull a mark far out, and the centre too.", "Densities of states are of both spins, and are converged to about 5%, except beside narrow peaks and in dips. Those at the Fermi level are averaged over about 0.1 eV, so beside a steep edge they take in its tail.", "The rest of the states lies in shells that aren't named, such as most elements' outer s, or in no orbital, as between the atoms. Most metals' empty p shells aren't projected on, so their neighbours' counts and shares take in part of that weight.", "The empty d shell of Ca is projected on for the shares, and not for the counts.", "The d shell of Ca is wide enough to take in part of the neighbours' states, so its weight at the Fermi level can be too high."], "structure": {"cell": {"a": 4.213, "c": 10.282}, "sites": [["Ca", "2g", 0, 0.5, 0.2468], ["Ni", "1a", 0, 0, 0], ["Pd", "1b", 0.5, 0.5, 0], ["Pd", "2g", 0, 0.5, 0.6371], ["Ge", "1c", 0.5, 0.5, 0.5], ["Ge", "1d", 0, 0, 0.5], ["Ge", "2g", 0, 0.5, 0.8797]], "relaxed_in": "r²SCAN", "starting_structure": "a calculated one from the Alexandria database"}, "values": {"filled_shells": {"Ni 3d": {"electrons_per_atom": 8.9, "centre_eV": -1.86, "lower_mark_eV": -3.0, "upper_mark_eV": -0.8}, "Pd 4d": {"electrons_per_atom": 9.3, "centre_eV": -3.79, "lower_mark_eV": -5.3, "upper_mark_eV": -2.0}, "Ge 4s": {"electrons_per_atom": 1.5, "centre_eV": -8.84, "lower_mark_eV": -10.7, "upper_mark_eV": -2.6}, "Ge 4p": {"electrons_per_atom": 3.1, "centre_eV": -3.27, "lower_mark_eV": -6.0, "upper_mark_eV": -0.5}}, "states_at_the_fermi_level_per_eV_per_atom": 0.47, "mean_states_per_eV_per_atom_in_ranges_from_the_fermi_level": {"−1.5 to 0 eV": 0.54, "−0.3 to 0 eV": 0.51, "0 to 0.3 eV": 0.44, "0 to 1.5 eV": 0.39}, "shares_at_the_fermi_level_percent": {"Ge 4p": 41, "Pd 4d": 17, "Ni 3d": 15, "Ca 3d": 15, "Ge 4s": 5, "the rest": 8}, "states_at_the_fermi_level_per_eV_per_atom_of_its_element": {"Ca 3d": 0.34, "Ni 3d": 0.71, "Pd 4d": 0.26, "Ge 4s": 0.055, "Ge 4p": 0.48}}, "ground_state": {"method": "r²SCAN", "program": "our DFT code", "energy_above_hull_meV_per_atom": 54, "magnetic_order": "none"}, "notes_on_the_results": {"notes": ["Within 1.5 eV of the Fermi level the density of states, per eV and atom and averaged over about 0.1 eV, is highest (0.84) at the lower end of that range. Within 1.5 eV of the Fermi level it is lowest (0.28) at +1.45 eV."]}, "run_times": {"this_property": ["Our DFT code, r²SCAN single point with density of states, 2 runs (10 atoms, 324 k-points, 1,792-point k-mesh for the density of states): 35 s each on 16 vCPUs (AMD EPYC).", "Of these, the runs added for the analysis of the shells (methods run: r²SCAN) used 9.3 vCPU-minutes.", "Of these, the runs added for the analysis of the Fermi level (methods run: r²SCAN) used 9.3 vCPU-minutes.", "A calculation may also rest on runs that weren't added for it."]}}